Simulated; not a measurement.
{"formula": "NiCo2IrSe8", "space_group": "P2/m", "property": "orbital make-up of the electronic states", "method": {"name": "r²SCAN, with Löwdin's projections of the states", "program": "our DFT code", "known_error": "In our tests on 61 crystals, our DFT code and VASP agreed within 0.05 eV on a centre and 1 point on a share nine times in ten, but another choice of orbitals often changes a share by 10 to 60% of itself, and typically moves a centre by 0.1 eV, or by 0.3 for an early metal's d and 0.7 for a metal's p."}, "notes": ["Our DFT code projects the states on free atoms' orbitals, made orthogonal by Löwdin's method, and our own script averages over energy, so counts and shares are approximate.", "A shell's centre is the mean energy of the middle 80% of its filled states, over all its element's atoms, and its marks are the means around their 10% and 90% points. Its count includes its share of the bonds, so a formally empty shell has one too.", "Energies are from the Fermi level, and states are counted down to −12 eV, or −17 for Se 4p. A shell may have gaps between its marks, so its centre is a mean and needn't be a level. Weight in a distant band can pull a mark far out, and the centre too.", "Densities of states are of both spins, and are converged to about 5%, except beside narrow peaks and in dips. Those at the Fermi level are averaged over about 0.1 eV, so beside a steep edge they take in its tail.", "The rest of the states lies in shells that aren't named, such as most elements' outer s, or in no orbital, as between the atoms. Most metals' empty p shells aren't projected on, so their neighbours' counts and shares take in part of that weight.", "These states are calculated without spin–orbit coupling, which would split Ir 5d and Se 4p.", "The remaining notes are on the crystal's structure and ground state.", "Without a U, r²SCAN can turn an insulating sulfide or selenide with moments into a metal, as r²SCAN did GaV₄S₈ in our tests, though most such metals had no gap in HSE06 either.", "r²SCAN can give a metal moments that are too large, or that the real one lacks, and can choose the wrong order."], "structure": {"cell": {"a": 4.923, "b": 7.447, "c": 5.991, "beta": 89.63}, "sites": [["Ni", "1a", 0, 0, 0], ["Co", "2l", 0.5, 0.2529, 0.5], ["Ir", "1b", 0, 0.5, 0], ["Se", "2m", 0.2024, 0, 0.6173], ["Se", "2n", 0.2062, 0.5, 0.6187], ["Se", "4o", 0.3003, 0.25, 0.125]], "relaxed_in": "r²SCAN", "starting_structure": "a calculated one from the Alexandria database"}, "values": {"filled_shells": {"Ni 3d": {"electrons_per_atom": 8.6, "centre_eV": -2.75, "lower_mark_eV": -4.7, "upper_mark_eV": -1.5}, "Co 3d": {"electrons_per_atom": 7.8, "centre_eV": -1.9, "lower_mark_eV": -4.2, "upper_mark_eV": -0.7}, "Ir 5d": {"electrons_per_atom": 7.7, "centre_eV": -3.59, "lower_mark_eV": -6.2, "upper_mark_eV": -1.7}, "Se 4p": {"electrons_per_atom": 4.3, "centre_eV": -4.51, "lower_mark_eV": -7.2, "upper_mark_eV": -1.6}}, "states_at_the_fermi_level_per_eV_per_atom": 0.23, "mean_states_per_eV_per_atom_in_ranges_from_the_fermi_level": {"−1.5 to 0 eV": 0.58, "−0.3 to 0 eV": 0.29, "0 to 0.3 eV": 0.18, "0 to 1.5 eV": 0.5}, "shares_at_the_fermi_level_percent": {"Se 4p": 48, "Co 3d": 31, "Ni 3d": 10, "Ir 5d": 6, "the rest": 5}, "states_at_the_fermi_level_per_eV_per_atom_of_its_element": {"Ni 3d": 0.26, "Co 3d": 0.42, "Ir 5d": 0.18, "Se 4p": 0.16}}, "ground_state": {"method": "r²SCAN", "program": "our DFT code", "energy_above_hull_meV_per_atom": 15, "magnetic_order": "ferrimagnetic"}, "notes_on_the_results": {"notes": ["Within 1.5 eV of the Fermi level the density of states, per eV and atom and averaged over about 0.1 eV, is highest (0.91) at −0.90 eV. Within 1.5 eV of the Fermi level it is lowest (0.15) at +0.25 eV."]}, "run_times": {"this_property": ["Our DFT code, r²SCAN single point with density of states (12 atoms, 210 k-points, 1,287-point k-mesh for the density of states, spin-polarised): 86 s on 16 vCPUs (AMD EPYC)."]}}